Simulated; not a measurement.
{"formula": "TmAl3C3", "space_group": "P6_3/mmc", "property": "band gap", "method": {"name": "HSE06, without phonons or spin–orbit coupling", "program": "our DFT code", "known_error": "In our tests on six semiconductors with 4f electrons in the core, HSE06's gap was narrower than the measured one, mostly an edge of absorption, by 0.35 eV on average and by up to 0.6."}, "notes": ["Real 4f levels can lie within the gap, and absorb light below it.", "The remaining notes are on the crystal's structure and ground state.", "Tm is calculated as trivalent, with its 4f electrons held in the core, so their moment and levels are left out. Its PAW file is pslibrary's, regenerated with an added f projector that was set by agreement with VASP."], "values": {"band_gap_eV": 0.69, "gap_type": "indirect", "valence_top_at": "Γ", "conduction_bottom_at": "M", "least_direct_gap_eV": 1.93, "least_direct_gap_at": "M"}, "structure": {"cell": {"a": 3.398, "c": 17.126}, "sites": [["Tm", "2a", 0, 0, 0], ["Al", "2c", "1/3", "2/3", 0.25], ["Al", "4f", "1/3", "2/3", 0.6329], ["C", "2d", "1/3", "2/3", 0.75], ["C", "4f", "1/3", "2/3", 0.0913]], "relaxed_in": "r²SCAN", "starting_structure": "a calculated one from the Materials Project"}, "ground_state": {"method": "r²SCAN", "program": "our DFT code", "energy_above_hull_meV_per_atom": 0, "band_gap_eV": 0.32, "magnetic_order_without_4f_moments": "none"}, "run_times": {"this_property": ["Our DFT code, HSE06 single point (14 atoms, 128 k-points): 25 s on 16 vCPUs (AMD EPYC)."]}}